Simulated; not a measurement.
{"material": "amorphous La₅₅Si₂₃Al₂₂ oxynitride with 39% N", "family": "amorphous high-κ oxides", "design": {"base": "La", "second": "Al", "second_percent": 22, "third": "Si", "third_percent": 23, "fourth": null, "fourth_percent": 0, "nitrogen": 39}, "nominal_atomic_percent": {"Al": 9.36, "La": 23.39, "N": 22.41, "O": 35.06, "Si": 9.78}, "method": "One cell of this glass, which learned potentials quenched from the melt and DFT then relaxed. One cell's values scatter about the glass's. Springs kept the hot anions from pairing. So fast a quench leaves more disorder than a real glass has, and the composition may really crystallise or unmix. VASP then calculated the cells in r²SCAN+rVV10 at one k-point, without spin. A cell counts as relaxed if no force is over 0.15 eV/Å. A learned potential proposes how the ions follow a strain or a field, and directions in which it slides are pinned. That can leave one cell's modulus a fifth too high. The moduli are Voigt's averages, an upper bound. Neighbours are counted within 1.32 times the cation's usual distance to its three nearest anions, and their means are over the cations. The mean bond length averages each kind of bond's median. The formation energy is from the elements' crystals and molecules, whose runs had their own cutoff and k-meshes, with no correction. The electrons' responses are plain r²SCAN's. The spectrum is of independent electrons on a finer mesh, with the empty bands raised by HSE06's shift. Tauc's line is fitted where α is 30,000 to 200,000 per cm, and no gap is given where it ends well below the cells' lowest transitions. The index is at 633 nm, from ε∞ in a finite field, with that spectrum's dispersion.", "check_against_measurements": {"summary": "Against measurements on dense films and bulk glasses of oxides and oxynitrides, this method's mean error, and its root-mean-square error in a change, were: density 1% low and 5% (45 cases); Young's modulus 18% low and 21% (29 cases); index 1% high and 3% (34 cases); dielectric constant κ 3% low and 37% (76 cases); Tauc gap 13% low and 23% (31 cases, and 1 with no value). Over amorphous materials of all sorts, they were 1% high and 2% for 50 bond lengths, and 1% high and 13% for 53 coordination numbers. No formation energy or thermal conductivity was compared.", "properties": {"density": {"bar": "met", "least_change_taken_as_resolved": "12%"}, "Young's modulus": {"bar": "missed, with an error in a change of 21% (23% among films), against a bar of 11% and 64% for predicting no change", "least_change_taken_as_resolved": "26%"}, "refractive index": {"bar": "missed, with an error in a change of 4.1% among films, against a bar of 3.5% and 19% for predicting no change", "least_change_taken_as_resolved": "7%"}, "dielectric constant κ": {"bar": "missed, with an error in a change of 37% (45% among films), against a bar of 15% and 90% for predicting no change", "least_change_taken_as_resolved": "57%"}, "Tauc gap": {"bar": "missed, with an error in a change of 23%, against a bar of 9% and 39% for predicting no change", "least_change_taken_as_resolved": "26%"}, "mean bond length": {"bar": "missed, with an error in a change of 2.7% among films, against a bar of 2% and 22% for predicting no change", "least_change_taken_as_resolved": "4%"}, "mean coordination number": {"bar": "missed, with an error in a change of 13% (15% among films), against a bar of 10% and 69% for predicting no change", "least_change_taken_as_resolved": "17%"}}}, "known_limit": "In the comparison with measurements, five of nine films with much La or Zr had a calculated κ of 1.6 to 1.8 times the measured one, though two of LaLuO₃ had a third too little. So a rise in κ that comes from adding either may not be real.", "atoms_in_the_cell": {"Al": 9, "La": 24, "N": 23, "O": 35, "Si": 10}, "density_g_per_cm3": 5.208, "youngs_modulus_gpa": 106.654, "mean_coordination": 5.326, "mean_bond_length_angstrom": 2.27, "formation_energy_ev_per_atom": -2.651, "static_dielectric_constant": 19.108, "refractive_index": 2.127, "tauc_gap_ev": 3.763, "bulk_modulus_gpa": 100.907, "shear_modulus_gpa": 40.282, "electronic_dielectric_constant": 4.33, "hse06_gap_between_levels_at_gamma_ev": 3.434, "failures": [], "structure_from_the_learned_potential": {"cubic_cell_side_angstrom": 11.476, "positions_angstrom": {"Al": [[6.83, 1.742, 9.297], [10.763, 6.445, 2.796], [0.186, 3.163, 9.38], [4.572, 0.052, 8.015], [2.657, 8.866, 10.154], [6.706, 3.714, 5.975], [6.085, 6.373, 7.367], [0.614, 9.901, 4.673], [4.5, 7.994, 0.976]], "La": [[0.961, 10.537, 1.535], [9.08, 4.847, 8.869], [8.391, 9.51, 2.862], [9.049, 0.28, 11.277], [3.963, 2.754, 0.909], [3.487, 1.445, 4.533], [9.377, 6.943, 5.908], [3.835, 9.314, 4.382], [3.848, 5.198, 4.907], [7.31, 8.55, 10.346], [5.144, 11.048, 0.722], [1.801, 5.22, 10.885], [1.261, 6.957, 7.82], [6.824, 0.246, 5.903], [3.63, 3.135, 8.233], [10.383, 7.049, 11.364], [7.48, 6.082, 2.406], [7.023, 2.279, 2.965], [0.562, 3.803, 6.242], [5.634, 5.52, 10.745], [9.657, 10.436, 7.616], [10.4, 0.839, 4.125], [10.541, 3.231, 1.281], [1.872, 10.684, 7.325]], "N": [[3.989, 11.288, 6.236], [1.577, 8.668, 5.64], [10.915, 4.421, 10.644], [3.378, 6.567, 0.91], [1.445, 10.361, 10.217], [5.574, 7.226, 8.945], [8.068, 9.231, 6.48], [2.772, 7.124, 3.667], [10.447, 2.842, 8.024], [0.946, 5.634, 2.14], [9.579, 5.049, 2.805], [6.162, 1.427, 11.025], [8.46, 2.364, 0.779], [10.033, 9.397, 10.302], [9.519, 7.593, 1.948], [5.375, 7.909, 6.407], [3.11, 0.705, 8.934], [7.379, 4.474, 4.42], [8.437, 0.908, 8.854], [1.82, 5.813, 5.813], [6.185, 3.955, 1.08], [1.554, 4.186, 8.548], [1.111, 7.773, 10.194]], "O": [[10.737, 9.985, 3.544], [6.163, 7.423, 0.676], [10.723, 0.609, 1.538], [7.377, 7.613, 4.377], [7.464, 10.193, 0.68], [1.89, 10.867, 3.768], [9.934, 4.63, 5.503], [6.178, 9.843, 4.626], [3.176, 3.886, 3.082], [11.367, 7.084, 4.327], [3.259, 8.679, 8.394], [5.512, 10.011, 8.437], [0.797, 1.614, 10.136], [5.436, 4.77, 6.829], [7.836, 3.044, 7.193], [7.132, 3.524, 9.923], [4.56, 9.244, 2.211], [10.567, 6.382, 7.752], [5.688, 1.405, 8.02], [9.181, 0.98, 6.305], [2.778, 0.59, 0.264], [4.845, 1.15, 2.536], [4.119, 9.091, 11.068], [1.669, 3.352, 1.093], [7.774, 6.071, 7.277], [5.833, 2.314, 5.183], [9.244, 2.68, 3.739], [0.04, 11.061, 5.93], [2.909, 3.138, 5.939], [3.873, 4.071, 10.409], [0.688, 3.118, 3.57], [0.152, 9.216, 8.13], [8.104, 0.224, 3.777], [1.245, 8.262, 1.7], [8.25, 6.524, 10.496]], "Si": [[7.037, 2.867, 0.044], [0.168, 9.232, 9.799], [1.484, 7.162, 4.819], [6.765, 8.619, 5.555], [2.045, 0.543, 10.247], [9.071, 4.234, 4.192], [4.904, 8.516, 8.05], [1.603, 4.049, 2.594], [2.162, 6.94, 2.064], [9.067, 1.984, 7.622]]}}, "structure_relaxed_by_dft": {"cubic_cell_side_angstrom": 11.475, "positions_angstrom": {"Al": [[6.826, 1.739, 9.295], [10.778, 6.449, 2.806], [0.186, 3.164, 9.389], [4.567, 0.052, 8.027], [2.636, 8.877, 10.163], [6.715, 3.722, 5.968], [6.083, 6.372, 7.365], [0.638, 9.93, 4.677], [4.493, 8.008, 0.977]], "La": [[0.971, 10.523, 1.527], [9.069, 4.841, 8.847], [8.406, 9.503, 2.856], [9.048, 0.267, 11.274], [3.968, 2.752, 0.898], [3.477, 1.437, 4.521], [9.375, 6.948, 5.89], [3.844, 9.312, 4.402], [3.857, 5.169, 4.922], [7.342, 8.564, 10.332], [5.13, 11.046, 0.738], [1.804, 5.214, 10.888], [1.252, 6.97, 7.827], [6.811, 0.262, 5.917], [3.633, 3.129, 8.232], [10.377, 7.015, 11.37], [7.463, 6.072, 2.402], [7.029, 2.265, 2.96], [0.55, 3.836, 6.258], [5.647, 5.539, 10.757], [9.652, 10.442, 7.604], [10.388, 0.832, 4.108], [10.544, 3.219, 1.281], [1.878, 10.669, 7.344]], "N": [[3.991, 11.278, 6.243], [1.578, 8.678, 5.638], [10.914, 4.435, 10.651], [3.394, 6.56, 0.904], [1.418, 10.373, 10.196], [5.572, 7.222, 8.95], [8.081, 9.214, 6.471], [2.791, 7.101, 3.675], [10.452, 2.835, 8.034], [0.954, 5.635, 2.141], [9.577, 5.069, 2.795], [6.148, 1.437, 11.027], [8.473, 2.375, 0.755], [10.003, 9.394, 10.304], [9.541, 7.612, 1.958], [5.368, 7.915, 6.412], [3.117, 0.717, 8.953], [7.374, 4.471, 4.396], [8.434, 0.901, 8.839], [1.844, 5.82, 5.837], [6.185, 3.954, 1.08], [1.565, 4.181, 8.563], [1.093, 7.779, 10.195]], "O": [[10.74, 9.98, 3.574], [6.161, 7.444, 0.682], [10.705, 0.574, 1.533], [7.348, 7.602, 4.374], [7.454, 10.198, 0.661], [1.905, 10.884, 3.746], [9.921, 4.615, 5.496], [6.177, 9.859, 4.653], [3.179, 3.888, 3.083], [11.388, 7.061, 4.34], [3.254, 8.678, 8.407], [5.505, 10.013, 8.449], [0.796, 1.631, 10.159], [5.445, 4.762, 6.822], [7.842, 3.046, 7.185], [7.12, 3.525, 9.912], [4.558, 9.245, 2.224], [10.582, 6.33, 7.708], [5.688, 1.398, 8.015], [9.192, 0.983, 6.296], [2.771, 0.577, 0.275], [4.836, 1.158, 2.532], [4.089, 9.107, 11.084], [1.671, 3.35, 1.093], [7.772, 6.07, 7.262], [5.826, 2.325, 5.184], [9.254, 2.687, 3.708], [0.093, 11.118, 5.927], [2.884, 3.115, 5.947], [3.879, 4.083, 10.406], [0.683, 3.131, 3.584], [0.122, 9.207, 8.125], [8.096, 0.227, 3.75], [1.286, 8.267, 1.709], [8.245, 6.504, 10.504]], "Si": [[7.034, 2.87, 0.039], [0.146, 9.229, 9.799], [1.508, 7.164, 4.83], [6.759, 8.615, 5.563], [2.035, 0.544, 10.252], [9.066, 4.238, 4.174], [4.901, 8.513, 8.055], [1.603, 4.052, 2.594], [2.186, 6.927, 2.071], [9.07, 1.982, 7.619]]}}, "run_times": ["melt and quench on the learned potential PET-MAD-S 1.6 (with VASP's single points, to correct its pressure), 6 runs (99 to 101 atoms): 7,954 to 8,485 s each on 4 vCPUs (AMD EPYC).", "r²SCAN+rVV10 relaxation in VASP, 6 runs (99 to 101 atoms): 337 to 3,162 s each on 16 vCPUs (AMD EPYC, Intel Xeon).", "r²SCAN response to a field in VASP, 4 runs (99 to 101 atoms): 1,727 to 2,724 s each on 16 vCPUs (AMD EPYC).", "r²SCAN response to a field in VASP (again, by damped steps, as the Born charges had missed their sum rule) (99 atoms): 2,980 s on 16 vCPUs (Intel Xeon).", "r²SCAN+rVV10 force constants in VASP, 4 runs (99 to 101 atoms): 584 to 1,637 s each on 16 vCPUs (AMD EPYC, Intel Xeon).", "r²SCAN+rVV10 elastic constants in VASP, 6 runs (99 to 101 atoms): 845 to 2,146 s each on 16 vCPUs (AMD EPYC, Intel Xeon).", "HSE06 levels in VASP, 4 runs (99 to 101 atoms): 237 to 559 s each on 16 vCPUs (AMD EPYC, Intel Xeon).", "r²SCAN optical spectrum in VASP, 4 runs (99 to 101 atoms): 759 to 1,012 s each on 16 vCPUs (AMD EPYC, Intel Xeon)."]}